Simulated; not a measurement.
{"series": "on α-cristobalite SiO₂(101) with 4.9 single silanols per nm², at a grafted M–OH: Ti(OMe)₄ monomer binds at O–H and loses OMe as MeOH", "what_changes": "the hydroxide or amide that is grafted beneath", "about": "These values are gathered from the members' own records, and the series may have further members that aren't given here. A pair of members is compared in the methods that have both. The methods disagree on it if two put it in opposite orders, each by more than any stated margin, and it's otherwise too close to tell if one is within that margin. Signs are counted likewise. A percentage is null where the mean size is within the margin. Agreement between methods doesn't show that they're right.", "quantities": [{"quantity": "the barrier from the lowest earlier minimum on the surface to the saddle, in eV", "methods_and_checks": [{"for": ["Al(OH)₂", "B(OH)₂", "Ga(OH)₂", "Ge(OH)₃", "Mg(OH)", "Si(OH)₃", "Sn(OH)₃"], "about": "Plane-wave PAW DFT on slabs in VASP 6.6.1, with no zero-point terms. A learned potential proposed the structures, r²SCAN+rVV10 converged them, and any other method is a single point on those. This sort of step missed our check against measurements. Against 4 measured apparent activation energies, of silanes with silica's OH and of water with Al–CH₃, with zero-point terms added, r²SCAN+rVV10 was off by 0.27 eV on average (31% of their mean size), and too low in 2. On the same structures the error was 0.26 eV (30%) in HSE06-D3(BJ), 0.28 eV (33%) in rev-vdW-DF2, 0.48 eV (56%) in RPBE. Of 5 differences over 0.3 eV between those cases, r²SCAN+rVV10 had the right sign in 3, and was off by 0.45 eV (55%) on average. One reference was measured in supercritical CO₂, and one is our slope through two measured rates. No barrier of a metal precursor, or on a nitride, was checked. As a rough test of energies, one molecule's ligand exchanges in r²SCAN+rVV10 released this share of a whole cycle's measured heat, which includes the film's condensation: 72% for Al₂O₃. These checks, and any counts of repeated searches, are from calculations in our DFT code, another code. On our DFT code's structures for 81 cases, VASP's barriers and energies differed from that code's by a mean 0.016 eV in r²SCAN+rVV10 (1.4% of their mean size), by 0.009 eV or less in HSE06-D3(BJ) and RPBE (under 1%), and by 0.031 eV in rev-vdW-DF2 (3%). In the 38 quickest of 64 cases that were repeated whole, r²SCAN+rVV10's values differed by a median 0.013 eV (1%). But three of those searches ended with another path or site, and had values up to fourfold, or 1.5 eV, apart. RPBE has no dispersion term, so can put a state that dispersion binds, as it does a large adsorbed molecule, far too high. The methods' agreement is therefore also counted without it. A value “on a cluster” is a hybrid's on the slab, corrected to the named method on a cluster that is cut from it, and so isn't independent of that hybrid's."}, {"for": ["In(OH)₂", "La(OH)₂", "Ta(OH)₄", "Y(OH)₂", "Zn(OH)", "Zr(OH)₃"], "about": "Plane-wave PAW DFT on slabs in VASP 6.6.1, with no zero-point terms. A learned potential proposed the structures, r²SCAN+rVV10 converged them, and any other method is a single point on those. This sort of step missed our check against measurements. Against 4 measured apparent activation energies, of silanes with silica's OH and of water with Al–CH₃, with zero-point terms added, r²SCAN+rVV10 was off by 0.27 eV on average (31% of their mean size), and too low in 2. On the same structures the error was 0.26 eV (30%) in HSE06-D3(BJ), 0.28 eV (33%) in rev-vdW-DF2, 0.48 eV (56%) in RPBE. Of 5 differences over 0.3 eV between those cases, r²SCAN+rVV10 had the right sign in 3, and was off by 0.45 eV (55%) on average. One reference was measured in supercritical CO₂, and one is our slope through two measured rates. No barrier of a metal precursor, or on a nitride, was checked. As a rough test of energies, one molecule's ligand exchanges in r²SCAN+rVV10 released this share of a whole cycle's measured heat, which includes the film's condensation: 72% for Al₂O₃. These checks, and any counts of repeated searches, are from calculations in our DFT code, another code. On our DFT code's structures for 81 cases, VASP's barriers and energies differed from that code's by a mean 0.016 eV in r²SCAN+rVV10 (1.4% of their mean size), by 0.009 eV or less in HSE06-D3(BJ) and RPBE (under 1%), and by 0.031 eV in rev-vdW-DF2 (3%). In the 38 quickest of 64 cases that were repeated whole, r²SCAN+rVV10's values differed by a median 0.013 eV (1%). But three of those searches ended with another path or site, and had values up to fourfold, or 1.5 eV, apart. RPBE has no dispersion term, so can put a state that dispersion binds, as it does a large adsorbed molecule, far too high. The methods' agreement is therefore also counted without it."}], "members": [{"member": "Al(OH)₂", "note": "Its own record lists a doubt. Its largest rise ends at a product far above its lowest. It counts from a lower form of the surface than most other steps on grafted hydroxides, so a difference from those can be that of their forms. In such a lowest product the bridging O usually keeps an H, and the graft can gain a further bond to the surface, which the value includes.", "r²SCAN+rVV10": 0.63, "HSE06-D3(BJ)": 0.6, "rev-vdW-DF2": 0.51, "RPBE": 0.02, "ωB97M-V on a cluster": 0.67}, {"member": "B(OH)₂", "note": "Its value was withheld."}, {"member": "Ga(OH)₂", "note": "Its own record lists a doubt. Its largest rise ends at a product far above its lowest. It counts from a lower form of the surface than most other steps on grafted hydroxides, so a difference from those can be that of their forms. In such a lowest product the bridging O usually keeps an H, and the graft can gain a further bond to the surface, which the value includes.", "r²SCAN+rVV10": 0.44, "HSE06-D3(BJ)": 0.51, "rev-vdW-DF2": 0.42, "RPBE": 0.31, "ωB97M-V on a cluster": 0.47}, {"member": "Ge(OH)₃", "r²SCAN+rVV10": 0.58, "HSE06-D3(BJ)": 0.51, "rev-vdW-DF2": 0.52, "RPBE": 0.39, "ωB97M-V on a cluster": 0.64}, {"member": "In(OH)₂", "note": "Its own record lists a doubt. Its largest rise ends at a product far above its lowest. It counts from a metastable hydroxide, unlike some other steps on grafted hydroxides, so a difference from those can be that of their forms. In such a lowest product the bridging O usually keeps an H, and the graft can gain a further bond to the surface, which the value includes.", "r²SCAN+rVV10": 0.95, "HSE06-D3(BJ)": 1.01, "rev-vdW-DF2": 0.86, "RPBE": 0.84}, {"member": "La(OH)₂", "note": "Its own record lists a doubt. It counts from a metastable hydroxide, unlike some other steps on grafted hydroxides, so a difference from those can be that of their forms. In such a lowest product the bridging O usually keeps an H, and the graft can gain a further bond to the surface, which the value includes.", "r²SCAN+rVV10": 0.77, "HSE06-D3(BJ)": 0.74, "rev-vdW-DF2": 0.65, "RPBE": 0.48}, {"member": "Mg(OH)", "note": "Its own record lists a doubt. It counts from a metastable hydroxide, unlike some other steps on grafted hydroxides, so a difference from those can be that of their forms. In such a lowest product the bridging O usually keeps an H, and the graft can gain a further bond to the surface, which the value includes.", "r²SCAN+rVV10": 0.81, "HSE06-D3(BJ)": 0.83, "rev-vdW-DF2": 0.75, "RPBE": 0.72, "ωB97M-V on a cluster": 0.93}, {"member": "Si(OH)₃", "r²SCAN+rVV10": 0.29, "HSE06-D3(BJ)": 0.4, "rev-vdW-DF2": 0.3, "RPBE": 0.46, "ωB97M-V on a cluster": 0.28}, {"member": "Sn(OH)₃", "note": "Its own record lists a doubt. Its largest rise ends at a product far above its lowest. It counts from a metastable hydroxide, unlike some other steps on grafted hydroxides, so a difference from those can be that of their forms. In such a lowest product the bridging O usually keeps an H, and the graft can gain a further bond to the surface, which the value includes.", "r²SCAN+rVV10": 0.76, "HSE06-D3(BJ)": 0.84, "rev-vdW-DF2": 0.74, "RPBE": 0.78, "ωB97M-V on a cluster": 0.86}, {"member": "Ta(OH)₄", "note": "Its own record lists a doubt. In such a lowest product the bridging O usually keeps an H, and the graft can gain a further bond to the surface, which the value includes.", "r²SCAN+rVV10": 0.46, "HSE06-D3(BJ)": 0.41, "rev-vdW-DF2": 0.44, "RPBE": 0.23}, {"member": "Y(OH)₂", "note": "Its own record lists a doubt. A ligand on its prepared surface had gained or lost an atom. In such a lowest product the bridging O usually keeps an H, and the graft can gain a further bond to the surface, which the value includes.", "r²SCAN+rVV10": 0.91, "HSE06-D3(BJ)": 0.9, "rev-vdW-DF2": 0.81, "RPBE": 0.68}, {"member": "Zn(OH)", "note": "Its own record lists a doubt. It counts from a metastable hydroxide, unlike some other steps on grafted hydroxides, so a difference from those can be that of their forms. In such a lowest product the bridging O usually keeps an H, and the graft can gain a further bond to the surface, which the value includes.", "r²SCAN+rVV10": 0.81, "HSE06-D3(BJ)": 0.8, "rev-vdW-DF2": 0.75, "RPBE": 0.7}, {"member": "Zr(OH)₃", "note": "Its own record lists a doubt. Its largest rise ends at a product far above its lowest. In such a lowest product the bridging O usually keeps an H, and the graft can gain a further bond to the surface, which the value includes.", "r²SCAN+rVV10": 0.86, "HSE06-D3(BJ)": 0.84, "rev-vdW-DF2": 0.79, "RPBE": 0.66}], "agreement": {"margin": 0.03, "all methods but RPBE and ωB97M-V on a cluster": {"on_each_member's_sign": {"agree": 12, "disagree": 0}, "on_each_pair's_order": {"agree": 55, "disagree": 1, "too_close_to_tell": 10}}, "all methods": {"on_each_member's_sign": {"agree": 11, "disagree": 0, "too_close_to_tell": 1}, "on_each_pair's_order": {"agree": 45, "disagree": 14, "too_close_to_tell": 7}}, "HSE06-D3(BJ) against r²SCAN+rVV10": {"on_each_member's_sign": {"agree": 12, "disagree": 0}, "on_each_pair's_order": {"agree": 57, "disagree": 1, "too_close_to_tell": 8}, "mean_difference": 0.01, "mean_absolute_difference_as_percent_of_the_mean_size": 6.8, "mean_absolute_difference_in_changes_between_members_as_percent_of_their_mean_size": 27.6}, "rev-vdW-DF2 against r²SCAN+rVV10": {"on_each_member's_sign": {"agree": 12, "disagree": 0}, "on_each_pair's_order": {"agree": 59, "disagree": 0, "too_close_to_tell": 7}, "mean_difference": -0.0608, "mean_absolute_difference_as_percent_of_the_mean_size": 9.1, "mean_absolute_difference_in_changes_between_members_as_percent_of_their_mean_size": 20.5}, "RPBE against r²SCAN+rVV10": {"on_each_member's_sign": {"agree": 11, "disagree": 0, "too_close_to_tell": 1}, "on_each_pair's_order": {"agree": 46, "disagree": 14, "too_close_to_tell": 6}, "mean_difference": -0.167, "mean_absolute_difference_as_percent_of_the_mean_size": 28.8, "mean_absolute_difference_in_changes_between_members_as_percent_of_their_mean_size": 83.1}, "ωB97M-V on a cluster against r²SCAN+rVV10": {"on_each_member's_sign": {"agree": 6, "disagree": 0}, "on_each_pair's_order": {"agree": 14, "disagree": 0, "too_close_to_tell": 1}, "mean_difference": 0.0567, "mean_absolute_difference_as_percent_of_the_mean_size": 10.3, "mean_absolute_difference_in_changes_between_members_as_percent_of_their_mean_size": 24.4}}}, {"quantity": "the largest rise on the whole way from the reactants to the products, any desorption included, in eV", "methods_and_checks": [{"for": ["Al(OH)₂", "B(OH)₂", "Ga(OH)₂", "Ge(OH)₃", "Mg(OH)", "Si(OH)₃", "Sn(OH)₃"], "about": "Plane-wave PAW DFT on slabs in VASP 6.6.1, with no zero-point terms. A learned potential proposed the structures, r²SCAN+rVV10 converged them, and any other method is a single point on those. This sort of step missed our check against measurements. Against 4 measured apparent activation energies, of silanes with silica's OH and of water with Al–CH₃, with zero-point terms added, r²SCAN+rVV10 was off by 0.27 eV on average (31% of their mean size), and too low in 2. On the same structures the error was 0.26 eV (30%) in HSE06-D3(BJ), 0.28 eV (33%) in rev-vdW-DF2, 0.48 eV (56%) in RPBE. Of 5 differences over 0.3 eV between those cases, r²SCAN+rVV10 had the right sign in 3, and was off by 0.45 eV (55%) on average. One reference was measured in supercritical CO₂, and one is our slope through two measured rates. No barrier of a metal precursor, or on a nitride, was checked. As a rough test of energies, one molecule's ligand exchanges in r²SCAN+rVV10 released this share of a whole cycle's measured heat, which includes the film's condensation: 72% for Al₂O₃. These checks, and any counts of repeated searches, are from calculations in our DFT code, another code. On our DFT code's structures for 81 cases, VASP's barriers and energies differed from that code's by a mean 0.016 eV in r²SCAN+rVV10 (1.4% of their mean size), by 0.009 eV or less in HSE06-D3(BJ) and RPBE (under 1%), and by 0.031 eV in rev-vdW-DF2 (3%). In the 38 quickest of 64 cases that were repeated whole, r²SCAN+rVV10's values differed by a median 0.013 eV (1%). But three of those searches ended with another path or site, and had values up to fourfold, or 1.5 eV, apart. RPBE has no dispersion term, so can put a state that dispersion binds, as it does a large adsorbed molecule, far too high. The methods' agreement is therefore also counted without it. A value “on a cluster” is a hybrid's on the slab, corrected to the named method on a cluster that is cut from it, and so isn't independent of that hybrid's."}, {"for": ["In(OH)₂", "La(OH)₂", "Ta(OH)₄", "Y(OH)₂", "Zn(OH)", "Zr(OH)₃"], "about": "Plane-wave PAW DFT on slabs in VASP 6.6.1, with no zero-point terms. A learned potential proposed the structures, r²SCAN+rVV10 converged them, and any other method is a single point on those. This sort of step missed our check against measurements. Against 4 measured apparent activation energies, of silanes with silica's OH and of water with Al–CH₃, with zero-point terms added, r²SCAN+rVV10 was off by 0.27 eV on average (31% of their mean size), and too low in 2. On the same structures the error was 0.26 eV (30%) in HSE06-D3(BJ), 0.28 eV (33%) in rev-vdW-DF2, 0.48 eV (56%) in RPBE. Of 5 differences over 0.3 eV between those cases, r²SCAN+rVV10 had the right sign in 3, and was off by 0.45 eV (55%) on average. One reference was measured in supercritical CO₂, and one is our slope through two measured rates. No barrier of a metal precursor, or on a nitride, was checked. As a rough test of energies, one molecule's ligand exchanges in r²SCAN+rVV10 released this share of a whole cycle's measured heat, which includes the film's condensation: 72% for Al₂O₃. These checks, and any counts of repeated searches, are from calculations in our DFT code, another code. On our DFT code's structures for 81 cases, VASP's barriers and energies differed from that code's by a mean 0.016 eV in r²SCAN+rVV10 (1.4% of their mean size), by 0.009 eV or less in HSE06-D3(BJ) and RPBE (under 1%), and by 0.031 eV in rev-vdW-DF2 (3%). In the 38 quickest of 64 cases that were repeated whole, r²SCAN+rVV10's values differed by a median 0.013 eV (1%). But three of those searches ended with another path or site, and had values up to fourfold, or 1.5 eV, apart. RPBE has no dispersion term, so can put a state that dispersion binds, as it does a large adsorbed molecule, far too high. The methods' agreement is therefore also counted without it."}], "members": [{"member": "Al(OH)₂", "note": "Its own record lists a doubt. Its largest rise ends at a product far above its lowest. It counts from a lower form of the surface than most other steps on grafted hydroxides, so a difference from those can be that of their forms. In such a lowest product the bridging O usually keeps an H, and the graft can gain a further bond to the surface, which the value includes.", "r²SCAN+rVV10": 1.31, "HSE06-D3(BJ)": 1.25, "rev-vdW-DF2": 1.18, "RPBE": 0.58, "ωB97M-V on a cluster": 1.21}, {"member": "B(OH)₂", "note": "Its own record lists a doubt.", "r²SCAN+rVV10": 1.13, "HSE06-D3(BJ)": 1.07, "rev-vdW-DF2": 1.07, "RPBE": 1.02}, {"member": "Ga(OH)₂", "note": "Its own record lists a doubt. Its largest rise ends at a product far above its lowest. It counts from a lower form of the surface than most other steps on grafted hydroxides, so a difference from those can be that of their forms. In such a lowest product the bridging O usually keeps an H, and the graft can gain a further bond to the surface, which the value includes.", "r²SCAN+rVV10": 1.55, "HSE06-D3(BJ)": 1.38, "rev-vdW-DF2": 1.32, "RPBE": 0.42, "ωB97M-V on a cluster": 1.44}, {"member": "Ge(OH)₃", "r²SCAN+rVV10": 0.85, "HSE06-D3(BJ)": 0.56, "rev-vdW-DF2": 0.69, "RPBE": 0.77, "ωB97M-V on a cluster": 0.67}, {"member": "In(OH)₂", "note": "Its own record lists a doubt. Its largest rise ends at a product far above its lowest. It counts from a metastable hydroxide, unlike some other steps on grafted hydroxides, so a difference from those can be that of their forms. In such a lowest product the bridging O usually keeps an H, and the graft can gain a further bond to the surface, which the value includes.", "r²SCAN+rVV10": 1.65, "HSE06-D3(BJ)": 1.53, "rev-vdW-DF2": 1.46, "RPBE": 0.84}, {"member": "La(OH)₂", "note": "Its own record lists a doubt. It counts from a metastable hydroxide, unlike some other steps on grafted hydroxides, so a difference from those can be that of their forms. In such a lowest product the bridging O usually keeps an H, and the graft can gain a further bond to the surface, which the value includes.", "r²SCAN+rVV10": 1.29, "HSE06-D3(BJ)": 1.08, "rev-vdW-DF2": 1.1, "RPBE": 0.48}, {"member": "Mg(OH)", "note": "Its own record lists a doubt. It counts from a metastable hydroxide, unlike some other steps on grafted hydroxides, so a difference from those can be that of their forms. In such a lowest product the bridging O usually keeps an H, and the graft can gain a further bond to the surface, which the value includes.", "r²SCAN+rVV10": 1.29, "HSE06-D3(BJ)": 1.14, "rev-vdW-DF2": 1.13, "RPBE": 0.72, "ωB97M-V on a cluster": 1.19}, {"member": "Si(OH)₃", "r²SCAN+rVV10": 0.8, "HSE06-D3(BJ)": 0.65, "rev-vdW-DF2": 0.68, "RPBE": 0.6, "ωB97M-V on a cluster": 0.75}, {"member": "Sn(OH)₃", "note": "Its own record lists a doubt. Its largest rise ends at a product far above its lowest. It counts from a metastable hydroxide, unlike some other steps on grafted hydroxides, so a difference from those can be that of their forms. In such a lowest product the bridging O usually keeps an H, and the graft can gain a further bond to the surface, which the value includes.", "r²SCAN+rVV10": 1.63, "HSE06-D3(BJ)": 1.5, "rev-vdW-DF2": 1.49, "RPBE": 0.78, "ωB97M-V on a cluster": 1.53}, {"member": "Ta(OH)₄", "note": "Its own record lists a doubt. In such a lowest product the bridging O usually keeps an H, and the graft can gain a further bond to the surface, which the value includes.", "r²SCAN+rVV10": 0.99, "HSE06-D3(BJ)": 0.86, "rev-vdW-DF2": 0.91, "RPBE": 0.3}, {"member": "Y(OH)₂", "note": "Its own record lists a doubt. A ligand on its prepared surface had gained or lost an atom. In such a lowest product the bridging O usually keeps an H, and the graft can gain a further bond to the surface, which the value includes.", "r²SCAN+rVV10": 1.32, "HSE06-D3(BJ)": 1.14, "rev-vdW-DF2": 1.15, "RPBE": 0.68}, {"member": "Zn(OH)", "note": "Its own record lists a doubt. It counts from a metastable hydroxide, unlike some other steps on grafted hydroxides, so a difference from those can be that of their forms. In such a lowest product the bridging O usually keeps an H, and the graft can gain a further bond to the surface, which the value includes.", "r²SCAN+rVV10": 1.24, "HSE06-D3(BJ)": 1.06, "rev-vdW-DF2": 1.07, "RPBE": 0.7}, {"member": "Zr(OH)₃", "note": "Its own record lists a doubt. Its largest rise ends at a product far above its lowest. In such a lowest product the bridging O usually keeps an H, and the graft can gain a further bond to the surface, which the value includes.", "r²SCAN+rVV10": 1.33, "HSE06-D3(BJ)": 1.14, "rev-vdW-DF2": 1.17, "RPBE": 0.66}], "agreement": {"margin": 0.03, "all methods but RPBE and ωB97M-V on a cluster": {"on_each_member's_sign": {"agree": 13, "disagree": 0}, "on_each_pair's_order": {"agree": 64, "disagree": 1, "too_close_to_tell": 13}}, "all methods": {"on_each_member's_sign": {"agree": 13, "disagree": 0}, "on_each_pair's_order": {"agree": 34, "disagree": 34, "too_close_to_tell": 10}}, "HSE06-D3(BJ) against r²SCAN+rVV10": {"on_each_member's_sign": {"agree": 13, "disagree": 0}, "on_each_pair's_order": {"agree": 64, "disagree": 1, "too_close_to_tell": 13}, "mean_difference": -0.155, "mean_absolute_difference_as_percent_of_the_mean_size": 12.3, "mean_absolute_difference_in_changes_between_members_as_percent_of_their_mean_size": 22.3}, "rev-vdW-DF2 against r²SCAN+rVV10": {"on_each_member's_sign": {"agree": 13, "disagree": 0}, "on_each_pair's_order": {"agree": 65, "disagree": 0, "too_close_to_tell": 13}, "mean_difference": -0.151, "mean_absolute_difference_as_percent_of_the_mean_size": 12.0, "mean_absolute_difference_in_changes_between_members_as_percent_of_their_mean_size": 16.9}, "RPBE against r²SCAN+rVV10": {"on_each_member's_sign": {"agree": 13, "disagree": 0}, "on_each_pair's_order": {"agree": 35, "disagree": 30, "too_close_to_tell": 13}, "mean_difference": -0.602, "mean_absolute_difference_as_percent_of_the_mean_size": 47.8, "mean_absolute_difference_in_changes_between_members_as_percent_of_their_mean_size": 113.3}, "ωB97M-V on a cluster against r²SCAN+rVV10": {"on_each_member's_sign": {"agree": 6, "disagree": 0}, "on_each_pair's_order": {"agree": 13, "disagree": 1, "too_close_to_tell": 1}, "mean_difference": -0.107, "mean_absolute_difference_as_percent_of_the_mean_size": 8.6, "mean_absolute_difference_in_changes_between_members_as_percent_of_their_mean_size": 10.8}}}, {"quantity": "the saddle's energy from the gas, in eV"}, {"quantity": "the adsorption energy, in eV"}, {"quantity": "the reaction energy, in eV"}]}